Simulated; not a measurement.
{"reaction": "Pt(MeCp)Me3 + NH3 → Pt(MeCp)Me2(NH2) + CH4", "what": "Exchange of Me in trimethyl(methylcyclopentadienyl)platinum with NH3, in the gas", "ligands": {"MeCp": "methylcyclopentadienyl", "Me": "methyl", "NH2": "amido"}, "about": "Each species is calculated as one uncharged molecule in vacuum, in its lowest form found, whatever its form in a real solid, liquid or vapour. Molecules are chosen to fill series, and some have never been made.", "series": ["Exchange of Me in Pt(MeCp)Me3 with a co-reactant, in the gas"], "method": {"program": "The DFT code, in Gaussian basis sets, with all electrons and scalar relativity (X2C).", "structures": "Shapes, conformers and spins were searched with the learned potential OrbMol-v2. The lowest few of each spin were then relaxed in PBE0-D3(BJ), which also gave the harmonic vibrations. That used x2c-TZVPPall on C and H, and the energies' basis on other atoms.", "energies": "Single points on those structures, each with a search for lower electronic states, in x2c-TZVPPall (quadruple zeta from K on) with added diffuse functions, and with no counterpoise correction. Open shells are unrestricted, and so is a singlet where that lowers it. Each species has the spin that is lowest in ωB97M-V, which is the main method. ωB97M(2) is a double hybrid. Its second-order term can fail badly for a partly filled d shell, above all in the first row.", "CCSD(T)": "On restricted Hartree–Fock orbitals, in x2c-TZVPPall, plus MP2's change on going to x2c-QZVPPall with added diffuse functions. Hf to Hg instead have cc-pwCVTZ-PP and cc-pwCVQZ-PP, with core potentials. The valence is correlated, with any shells just under it, and the rest is frozen. It isn't extrapolated to a complete basis.", "thermal_terms": "An ideal gas at 1 bar, of rigid rotors with PBE0-D3(BJ)'s unscaled harmonic vibrations. The entropy of modes under about 100 cm⁻¹ is damped by Grimme's formula. Only one conformer counts, so entropies and free energies of floppy molecules are rough. All the methods share these terms, and the spin–orbit shift.", "charges_and_bond_orders": "Intrinsic charges and spin populations come from the DFT code's own form of intrinsic atomic orbitals, and bond orders are Wiberg–Mayer indices in similar orbitals.", "spin_orbit_coupling": "Its shift is that of self-consistent two-component PBE0, in a triple-zeta basis with spin–orbit core potentials on heavy atoms. A light degenerate radical has its first-order lowering instead, and a free F, Cl or Br atom has its hydride's shift plus that lowering (an atom's from the DFT code's built-in PBE atom)."}, "check_against_measurements": "This reaction counts as unchecked, as the check had too few cases like it. On 30 measured exchange enthalpies (nearly all the mean, per ligand, of replacing all of a centre's halides, methyls or hydrides with HF or water), ωB97M-V is off by a mean of 5 kJ/mol (11%), and passes the marks that were set beforehand.", "check_of_the_search": "Of 139 random reactions that were searched again, with 2.5 times the effort and other random starts, 0 of 263 species and 2 of 32 saddles came out over 4 kJ/mol lower. The largest fall in a barrier was 41 kJ/mol (13%). The reaction enthalpies moved by a mean of 0.1 kJ/mol (0.04%). That leaves out 1 whose repeat hadn't ended.", "products_less_reactants": {"enthalpy_at_298_K_kJ_per_mol": {"ωB97M-V": 23.1, "PBE0-D3(BJ)": 19.6, "r²SCAN-D4": 11.6, "ωB97M(2)": 20.8, "CCSD(T)": 21.8}, "agreement": "The 5 values agree on its sign. They span 11 kJ/mol, or 50% of ωB97M-V's.", "its_parts_kJ_per_mol": {"ωB97M-V electronic energy": 25.9, "spin–orbit shift": -1.2, "PBE0-D3(BJ) zero-point energy": -0.6, "heating to 298 K": -1.0}, "PBE0-D3(BJ)_entropy_at_298_K_J_per_mol_K": -22, "ωB97M-V_Gibbs_energy_at_1_bar_kJ_per_mol": {"298 K": 30, "500 K": 33, "700 K": 37}, "D3(BJ)_dispersion's_part_of_PBE0's_value_kJ_per_mol": 2.2}, "barrier": {"path": "One step, in the reactant's spin, in which one molecule of the co-reactant binds to the centre, and passes a hydrogen to the leaving ligand's donor atom. No other mechanism was searched, and one may be faster. Any complex of the two reactants isn't calculated here. Where a Lewis acid meets a base such as NH3 or H2O, the barrier from their complex can be higher by 100 kJ/mol or more.", "search": "It's the lowest found in 24 tries with the learned potential OrbMol-v2, refined in PBE0-D3(BJ). Only the potential's own saddle, which lies close by, was followed downhill to both sides.", "check_against_measurements": "This kind of step is unchecked, as the check had no such case. A check on 9 measured activation energies (of β-hydride elimination from alkyls of B, Al and Ga, and of the decay of SiH4, Si2H6 and GeH4) missed its marks, as only 5 gave a saddle in PBE0. With ωB97M-V added for such saddles, 9 of the same cases give one, and ωB97M-V is off by a mean of 10 kJ/mol (6.3%), and most on Si2H6, whose saddle lies under its products. Its changes between like molecules are 83% off, and too few are clear for a verdict.", "from_the_separate_reactants_to_the_saddle_without_tunnelling": {"enthalpy_at_298_K_kJ_per_mol": {"ωB97M-V": 206.8, "PBE0-D3(BJ)": 183.4, "r²SCAN-D4": 168.6, "ωB97M(2)": 209.8, "CCSD(T)": 202.2}, "agreement": "The 5 values agree on its sign. They span 41 kJ/mol, or 20% of ωB97M-V's.", "its_parts_kJ_per_mol": {"ωB97M-V electronic energy": 223.6, "spin–orbit shift": -3.4, "PBE0-D3(BJ) zero-point energy": -9.7, "heating to 298 K": -3.7}, "PBE0-D3(BJ)_entropy_at_298_K_J_per_mol_K": -153, "ωB97M-V_Gibbs_energy_at_1_bar_kJ_per_mol": {"298 K": 252, "500 K": 283, "700 K": 313}, "D3(BJ)_dispersion's_part_of_PBE0's_value_kJ_per_mol": -15.0}, "saddle_in_PBE0-D3(BJ)": {"imaginary_wavenumber_cm⁻¹": 1086, "breaking": [{"bond": "N–H", "length_Å": 1.461, "order": 0.31}, {"bond": "Pt–C", "length_Å": 2.362, "order": 0.22}], "forming": [{"bond": "C–H", "length_Å": 1.287, "order": 0.54}, {"bond": "Pt–N", "length_Å": 2.128, "order": 0.36}], "moving_hydrogen's_intrinsic_charge_e": 0.24, "centre's_intrinsic_charge_e": 1.05, "atoms_Å": "Pt 0.000 0.000 0.000; C -3.288 0.914 0.508; C -2.525 1.357 -0.528; C -2.367 2.753 -0.999; C -1.770 0.214 -1.066; C -2.240 -0.953 -0.311; C -3.093 -0.504 0.662; H -3.903 1.531 1.149; H -2.549 2.835 -2.074; H -1.346 3.109 -0.826; H -3.051 3.427 -0.483; H -1.592 0.154 -2.135; H -2.003 -1.982 -0.537; H -3.560 -1.117 1.421; C 1.846 -0.435 1.408; H 1.774 -0.994 2.343; H 2.676 0.271 1.443; H 2.053 -1.157 0.619; C 1.153 1.401 -0.896; H 1.161 2.283 -0.255; H 0.719 1.635 -1.866; H 2.165 1.019 -1.023; C 0.604 -1.330 -1.458; H 0.027 -1.260 -2.382; H 1.657 -1.186 -1.714; H 0.495 -2.348 -1.069; N -0.324 1.205 1.724; H 0.868 0.362 1.661; H -1.205 0.997 2.175; H -0.290 2.198 1.536"}}, "rates": {"method": "Transition-state theory for this one path, with no tunnelling or recrossing, for a free precursor molecule in 100 Pa of the co-reactant. It's capped where the step or its reverse would outrun the collisions of hard spheres 5 Å across. Where the two bind by over about 90 kJ/mol, most of the precursor can be held as their complex, and reacts more slowly than this. It's the forward rate alone, in the high-pressure limit, so a small molecule at a reactor's pressure can be far slower, and a surface far faster. The rates aren't checked against measurements, and an error of 10 kJ/mol changes one 8-fold at 300 °C. The methods share their entropies, whose error can be tenfold too, and isn't in the spread.", "200 °C": {"log10_of_the_rate_per_s": {"ωB97M-V": -20.8, "PBE0-D3(BJ)": -18.2, "r²SCAN-D4": -16.6, "ωB97M(2)": -21.2, "CCSD(T)": -20.3}, "spread_across_methods_in_powers_of_ten": 4.6, "in_ωB97M-V": {"set_by": "the saddle", "ΔH_kJ_per_mol": 208, "log10_of_the_prefactor_of_exp(−ΔH/RT)_per_s": 2.2}}, "300 °C": {"log10_of_the_rate_per_s": {"ωB97M-V": -16.7, "PBE0-D3(BJ)": -14.6, "r²SCAN-D4": -13.3, "ωB97M(2)": -17.0, "CCSD(T)": -16.3}, "spread_across_methods_in_powers_of_ten": 3.8, "in_ωB97M-V": {"set_by": "the saddle", "ΔH_kJ_per_mol": 209, "log10_of_the_prefactor_of_exp(−ΔH/RT)_per_s": 2.3}}, "400 °C": {"log10_of_the_rate_per_s": {"ωB97M-V": -13.9, "PBE0-D3(BJ)": -12.0, "r²SCAN-D4": -10.9, "ωB97M(2)": -14.1, "CCSD(T)": -13.5}, "spread_across_methods_in_powers_of_ten": 3.2, "in_ωB97M-V": {"set_by": "the saddle", "ΔH_kJ_per_mol": 211, "log10_of_the_prefactor_of_exp(−ΔH/RT)_per_s": 2.5}}}, "species": [{"species": "Pt(MeCp)Me3", "name": "trimethyl(methylcyclopentadienyl)platinum", "formula": "C9H16Pt", "spin": "singlet", "spins_tried": ["singlet", "triplet", "quintet"], "starts_relaxed": {"by the learned potential": 36, "by DFT, until clearly higher": 7}, "in_PBE0-D3(BJ)": {"bonds_to_the_centre": [{"ligand": "MeCp", "count": 1, "binds": "by 5 of its 5 possible donor atoms", "distances_Å": {"Pt–C": [2.305, 2.306, 2.306, 2.31, 2.331]}, "sum_of_those_bonds'_orders": 0.84, "ligand's_intrinsic_charge_e": -0.41}, {"ligand": "Me", "count": 3, "distances_Å": {"Pt–C": 2.051}, "bond_order": 0.72, "relaxed_force_constant_N_per_m": 253, "ligand's_intrinsic_charge_e": -0.2}], "angles_degrees": {"C–Pt–C": [85, 86], "C–Pt–MeCp": [128, 129]}, "centre's_charge_e": {"intrinsic": 1.02, "Bader": 0.53}, "dipole_moment_D": 1.99, "highest_filled_level_eV": -6.24, "orbital_gap_eV": 6.01, "zero_point_energy_kJ_per_mol": 584.1, "entropy_at_298_K_J_per_mol_K": 484, "strongest_harmonic_infrared_bands_[cm⁻¹,km/mol]": [[815, 83], [1473, 24], [3040, 141], [3129, 55], [3145, 80]], "atoms_Å": "Pt 0.000 0.000 0.000; C -1.848 0.809 1.115; C -1.958 1.242 -0.238; C -1.990 2.653 -0.708; C -2.054 0.085 -1.054; C -2.035 -1.066 -0.203; C -1.914 -0.617 1.128; H -1.780 1.452 1.977; H -1.656 2.732 -1.743; H -1.352 3.290 -0.095; H -3.008 3.049 -0.654; H -2.158 0.082 -2.127; H -2.102 -2.093 -0.524; H -1.858 -1.244 2.004; C 1.379 -0.517 1.428; H 1.136 0.001 2.357; H 2.390 -0.243 1.129; H 1.342 -1.595 1.596; C 1.289 1.523 -0.463; H 1.301 2.246 0.355; H 0.936 2.013 -1.373; H 2.304 1.166 -0.630; C 1.155 -1.132 -1.264; H 1.014 -0.791 -2.291; H 2.212 -1.060 -1.012; H 0.849 -2.177 -1.187"}}, {"species": "NH3", "name": "ammonia", "formula": "H3N", "smiles": "N", "spin": "singlet"}, {"species": "Pt(MeCp)Me2(NH2)", "name": "amidodimethyl(methylcyclopentadienyl)platinum", "formula": "C8H15NPt", "spin": "singlet", "spins_tried": ["singlet", "triplet", "quintet"], "starts_relaxed": {"by the learned potential": 46, "by DFT, until clearly higher": 8}, "in_PBE0-D3(BJ)": {"bonds_to_the_centre": [{"ligand": "MeCp", "count": 1, "binds": "by 5 of its 5 possible donor atoms", "distances_Å": {"Pt–C": [2.242, 2.242, 2.311, 2.311, 2.371]}, "sum_of_those_bonds'_orders": 0.93, "ligand's_intrinsic_charge_e": -0.35}, {"ligand": "Me", "count": 2, "distances_Å": {"Pt–C": 2.051}, "bond_order": 0.72, "relaxed_force_constant_N_per_m": 252, "ligand's_intrinsic_charge_e": -0.21}, {"ligand": "NH2", "count": 1, "distances_Å": {"Pt–N": 2.013}, "bond_order": 0.66, "relaxed_force_constant_N_per_m": 268, "ligand's_intrinsic_charge_e": -0.33}], "angles_degrees": {"C–Pt–C": [84], "C–Pt–MeCp": [129], "C–Pt–N": [88], "MeCp–Pt–N": [123]}, "centre's_charge_e": {"intrinsic": 1.1, "Bader": 0.68}, "dipole_moment_D": 1.57, "highest_filled_level_eV": -6.25, "orbital_gap_eV": 5.62, "zero_point_energy_kJ_per_mol": 556.6, "entropy_at_298_K_J_per_mol_K": 468, "strongest_harmonic_infrared_bands_[cm⁻¹,km/mol]": [[829, 82], [900, 39], [3042, 92], [3134, 46], [3143, 50]], "atoms_Å": "Pt 0.000 0.000 0.000; C -1.803 0.836 -1.180; C -1.938 -0.577 -1.237; C -3.013 -1.375 -0.598; C -0.782 -1.096 -1.878; C 0.060 0.000 -2.241; C -0.570 1.194 -1.810; H -2.523 1.518 -0.758; H -2.718 -1.593 0.437; H -3.955 -0.828 -0.581; H -3.167 -2.320 -1.119; H -0.591 -2.139 -2.078; H 0.999 -0.065 -2.769; H -0.195 2.195 -1.953; C 0.633 1.536 1.203; H -0.204 2.211 1.390; H 1.436 2.085 0.711; H 1.002 1.154 2.155; C 1.862 -0.780 0.364; H 2.050 -0.845 1.435; H 1.922 -1.779 -0.070; H 2.625 -0.144 -0.087; N -0.655 -0.944 1.652; H 0.026 -1.641 1.939; H -0.686 -0.290 2.429"}}, {"species": "CH4", "name": "methane", "formula": "CH4", "smiles": "C", "spin": "singlet"}], "run_times": ["search over shapes, conformers and spins, with the learned potential OrbMol-v2, 4 runs (4 to 26 atoms): 11 to 255 s each on 4 vCPUs (AMD EPYC, Intel Xeon).", "PBE0-D3(BJ) relaxations and vibrations, in the DFT code, 2 runs (25 to 26 atoms): 397 to 447 s each on 16 vCPUs (AMD EPYC).", "single points in four functionals, with PBE0's charges and bond orders, in the DFT code, 3 runs (25 to 30 atoms): 122 to 189 s each on 16 vCPUs (AMD EPYC).", "PBE0-D3(BJ) relaxations and vibrations, in the DFT code, 2 runs (4 to 5 atoms): 7 s each on 4 vCPUs (AMD EPYC).", "single points in four functionals, with PBE0's charges and bond orders, in the DFT code, 2 runs (4 to 5 atoms): 14 to 15 s each on 4 vCPUs (AMD EPYC).", "PBE0 single points without and with spin–orbit coupling, in the DFT code, 3 runs (25 to 30 atoms): 16 to 32 s each on 8 vCPUs (AMD EPYC).", "CCSD(T) in a triple-zeta basis, and MP2 in a quadruple-zeta one, in the DFT code, 2 runs (25 to 26 atoms): 33 to 40 s each on one H200.", "PBE0 single points without and with spin–orbit coupling, in the DFT code, 2 runs (4 to 5 atoms): 3 s each on 4 vCPUs (AMD EPYC).", "CCSD(T) in a triple-zeta basis, and MP2 in a quadruple-zeta one, in the DFT code, 2 runs (4 to 5 atoms): 3 to 5 s each on 4 vCPUs (AMD EPYC).", "search for the saddle point, with the learned potential OrbMol-v2 (30 atoms): 553 s on 4 vCPUs (Intel Xeon).", "PBE0-D3(BJ) saddle search and vibrations, in the DFT code (30 atoms): 257 s on 16 vCPUs (AMD EPYC).", "CCSD(T) in a triple-zeta basis, and MP2 in a quadruple-zeta one, in the DFT code (30 atoms): 71 s on one H100."]}